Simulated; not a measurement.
{"formula": "Y3CrGa3Ge2", "space_group": "P-62m", "property": "magnetic moments under pressure", "method": {"name": "r²SCAN, from cells of slightly less and more volume with the shape and atoms relaxed, at 0 K", "program": "dft", "known_error": "In our tests of r²SCAN on three strongly magnetic metals, the net moment's fall with pressure was within 12% of the measured one in two of them, but three times too small in YFe₂, and in 29 crystals whose d ln m/d ln V was 1 or more, another meta-GGA found no magnetic order in half, and typically differed by a factor of two in the rest."}, "notes": ["The remaining notes are on the crystal's structure and ground state.", "r²SCAN puts the magnetic metals Cr, Fe and Co too low in energy beside many of their compounds, so one that has been made can seem unstable, most of all where that element is among its competing phases.", "r²SCAN can give a metal moments that are too large, or that the real one lacks, and can choose the wrong order."], "values": {"log_moment_slope_with_log_volume": 0.77, "hydrostatic_bulk_modulus_GPa": 82.1}, "structure": {"cell": {"a": 7.02, "c": 4.202}, "sites": [["Y", "3f", 0.413, 0, 0], ["Cr", "1a", 0, 0, 0], ["Ga", "3g", 0.7615, 0, 0.5], ["Ge", "2d", "1/3", "2/3", 0.5]], "relaxed_in": "r²SCAN", "starting_structure": "a calculated one from the Alexandria database"}, "ground_state": {"method": "r²SCAN", "program": "dft", "energy_above_hull_meV_per_atom": 43, "magnetic_order": "antiferromagnetic"}, "notes_on_the_results": {"notes": ["With 2% less and more volume (steps of 0.02 in ln V), and the shape and atoms relaxed, in the same magnetic order, the pressure changes by +1.71 and −1.57 GPa, which is a bulk modulus of 82.1 GPa. Each 1% of volume changes a by 0.38% and c by 0.25%.", "The integral of the spin density's size, which is 0.49 μB per atom, changes by −1.56% when squeezed and by +1.54% when stretched, so d ln m/d ln V is 0.77."]}, "run_times": {"this_property": ["r²SCAN relaxation in a fixed cell, 5 runs (18 atoms, 294 k-points, spin-polarised): from 30 s (2 steps) to 65 s (3 steps) on 16 vCPUs (Intel Xeon), summing to 3.6 min."]}}